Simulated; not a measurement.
{"formula": "SrNiRh", "space_group": "Imma", "property": "magnetic ground state among collinear orders", "method": {"name": "r²SCAN", "program": "dft", "known_error": "On metals of V to Ni other than oxides and halides in our tests, it told rightly whether a magnet has a net moment or is an antiferromagnet in 82 of 96, made strong magnets' net moments 14% too large on average, and gave moments to 13 of 22 that have no magnetic order. Its competing phases and elements may have used any of our builds. Put on one zero, their energies agreed within 0.13 meV per atom in nine of ten, but about one magnetic run in fifty ended in another state."}, "notes": ["The moments are spins alone, and a site's is that within a sphere whose radius is about 0.4 of its atom's shortest bond.", "Plain r²SCAN's moments in the antiferromagnetic metals that we tested were about right where the measured ones are large, but 1 to 2 μB too high where those are about 2 μB or less. Plain r²SCAN also gives moments, small or large, to many metals that have no magnetic order."], "caution": "Some of these results are doubtful; see the notes after them.", "values": {"magnetic_order": "antiferromagnetic", "kind_of_order_is_decided_in_this_method": false, "net_moment_μB_per_formula_unit": 0.0, "site_moments_μB": {"Ni": [0.38, -0.38]}, "list_of_orders": [{"order": "the ground state's order (spins opposed in none of the Ni–Ni pairs at 2.63 Å and all at 4.61 Å)", "energy_meV_per_magnetic_atom": -0.8}, {"order": "parallel spins (0.2 μB on Rh)", "energy_meV_per_magnetic_atom": 0}, {"order": "spins opposed in half of the Ni–Ni pairs at 2.63 Å and half at 4.61 Å (0.2 μB on Ni)", "energy_meV_per_magnetic_atom": 3.3}, {"order": "no moments", "energy_meV_per_magnetic_atom": 5.5}]}, "structure": {"cell": {"a": 5.223, "b": 5.474, "c": 7.465}, "sites": [["Sr", "4e", 0, 0.25, 0.6244], ["Ni", "4c", 0.25, 0.25, 0.25], ["Rh", "4a", 0, 0, 0]], "relaxed_in": "r²SCAN", "starting_structure": "a calculated one from the Alexandria database"}, "ground_state": {"method": "r²SCAN", "program": "dft", "energy_above_hull_meV_per_atom": 36}, "notes_on_the_results": {"notes": ["By their coarse meshes of k-points, the list's energies can be several meV off.", "The magnetic order is undecided, since the lowest states are too close to rank with confidence. One of them has a net moment of 0.5 μB per formula unit, and the values are for another. Spins are parallel out to 2.61 Å, and opposed in all of the Ni–Ni pairs at 4.63 Å and in none at 5.22 Å. The spins form alternating (001) layers, 3.7 Å apart. DFT often gives a metal weak moments that the real one lacks, so this one's may not be real.", "This is the lowest state found from 12 collinear starts. The list's distances and energies, per Ni, are from rougher runs with fewer k-points, on the structure relaxed from parallel spins. With the two compared states relaxed and with the full k-points, this state lies 1.6 meV per Ni below parallel spins."]}}